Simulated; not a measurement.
{"formula": "Zn8TeSe7", "space_group": "F-43m", "property": "point defect", "of": {"defect": "Se vacancy", "site": ["Se", "24g", 0.5005, 0.25, 0.25]}, "method": {"name": "HSE06 supercell at one k-point, with the atoms relaxed from where r²SCAN left them after a search in PBEsol, and corrected for its size, with r²SCAN's changes of energy in a larger supercell of 128 atoms", "program": "VASP 6.6.1, with our DFT code for the band gap and the permittivities, and pydefect 0.10.1 for the correction", "known_error": "Seven anion vacancies' levels were 0.5 eV from measured ones on average; those tests had no larger supercell and no relaxation in the hybrid."}, "notes": ["An element's sites are numbered in the order in which the structure lists them.", "The remaining notes are on the crystal's structure and ground state.", "The gap in r²SCAN is typically 20 to 30% too narrow, by our tests.", "With spin–orbit coupling a gap in r²SCAN is usually too narrow, so it needn't be nearer the real one than the gap without."], "caution": "Some of these results are doubtful; see the notes after them.", "structure": {"cell": {"a": 11.449}, "sites": [["Zn", "16e", 0.1299, 0.1299, 0.1299], ["Zn", "16e", 0.6247, 0.6247, 0.6247], ["Te", "4a", 0, 0, 0], ["Se", "4b", 0.5, 0.5, 0.5], ["Se", "24g", 0.5005, 0.25, 0.25]], "relaxed_in": "r²SCAN", "starting_structure": "an ordered model of a disordered alloy, made by putting other elements into a structure from the Materials Project or the Crystallography Open Database and relaxing it with the learned potential PET-OMat"}, "values": {"host_band_gap_eV": 2.07, "stable_charges": [2, 0], "further_charges_may_be_stable": true, "transition_levels": [{"charges": "+2/0", "above_valence_band_eV": 1.15, "below_conduction_band_eV": 0.92}]}, "ground_state": {"method": "r²SCAN", "program": "our DFT code", "energy_above_hull_meV_per_atom": 13, "magnetic_order": "none"}, "notes_on_the_results": {"notes": ["Charges from +2 to 0 were calculated, in a supercell of 64 atoms whose images lie 11.4 Å apart. There, at one mean-value k-point, away from Γ, VASP relaxed 14 defect structures with PBEsol, and then, with r²SCAN, the best at each charge that the defect held. A relaxation stops, often at its first step in the second functional, once it is predicted to gain under 4 meV more in the first or 8 meV in the second, and that gain is counted. One that runs out of steps may have up to 50 meV left. The size correction (after Kumagai and Oba) uses a static permittivity of 9.7. Each of two sites of Se had its own search through the charges. The numbers here are for the site Se2, on which the defect costs least in r²SCAN, to within 0.1 eV, in mid-gap.", "VASP then relaxed the perfect cell and three of the defect's structures in HSE06, on the same lattice. The perfect cell's atoms moved by up to 0.02 Å, which gained 0.01 eV, and the defect's structures were given the same moves beforehand. The valence-band top is the perfect cell's highest level, moved by r²SCAN's step from its k-point to the true top. The gap of 2.07 eV is HSE06's by our DFT code on r²SCAN's structure, less the 0.05 eV by which relaxing narrowed it at the cell's k-point. These values leave out spin–orbit coupling, which narrows the ground state's gap by 0.16 eV.", "With r²SCAN, VASP also relaxed the states that are stable or nearly so in a larger supercell, of 128 atoms whose images lie 16.2 Å apart, and corrected them likewise. That changed their energies by −0.02 eV at +2, −0.03 eV at +1 and −0.05 eV at 0. HSE06 wasn't run in that cell, and its energies at those charges are given the same changes.", "As the Fermi level rises through the gap, the defect's charge seems to go from +2 to 0. (+2/0) lies 1.15 eV above the valence-band top and 0.92 eV below the conduction-band bottom. It takes more than one electron at once (negative U), and there the charge +1 lies 0.50 eV higher. No negative state was found to be stable in the gap.", "Counting from the valence-band top, the study from r²SCAN's energies, in HSE06's gap of 2.12 eV on r²SCAN's structure, has (+2/0) at 1.09 eV.", "At a charge of +2, its 4 nearest Zn (at first 2.45 to 2.48 Å away) move about 0.65 Å outwards. At a charge of 0, its 4 nearest Zn (at first 2.45 to 2.48 Å away) move by up to 0.5 Å outwards and 0.7 Å inwards.", "The defect's own relaxation in HSE06 gained 0.02 eV at +2, 0.03 eV at +1 and 0.07 eV at 0.", "The following capture's numbers are only for information, and aren't settled, since one of its two states isn't counted as stable. At a charge of +1 the defect can capture an electron from the conduction-band bottom, which frees 1.42 eV. The atoms then move, by 6.8 amu^½ Å in mass-weighted distance, and give 1.14 eV to phonons, so the emission peaks at 0.28 eV. Of that relaxation, 0.07 eV is the correction for the cell's size, mostly for the ions' polarisation beyond it. The motion and its forces are only those within the cell. By the forces that set off that motion, the phonons' mean energy is 13 meV, and so the Huang–Rhys factor is 89. That makes the band 0.29 eV wide at half its height in the cold, and 0.58 eV at 300 K. The two states' parabolas cross 0.02 eV up, which is the classical barrier to capture without light. Any error in HSE06's gap passes into these energies. This capture is at the level (+1/0), 0.65 eV above the valence-band top and 1.42 eV below the conduction-band bottom. That isn't among the levels above, since the state at a charge of +1 misses being stable by 0.50 eV where it comes nearest. In that state, with one unpaired electron and 48% of the atoms' spin on two Zn, its 4 nearest Zn (at first 2.45 to 2.48 Å away) move by up to 0.6 Å outwards and 0.2 Å inwards.", "No run was made at a negative charge, since the search stops where PBEsol shows no level of the defect's own for more electrons, so such a state isn't ruled out.", "The levels on the other site are only for information, and are from r²SCAN's energies in the first supercell, counted from HSE06's valence-band top. On Se1 it costs 0.20 eV more in mid-gap, and has (+2/0) at 1.19 eV.", "The study in r²SCAN has these doubts, which the hybrid hasn't tested. A separate search, for the crystal's doping limits, found this defect lower in the first supercell, with a formation energy at the valence-band top of 6.06 eV at a charge of −2, though perhaps on another site. So a stable charge or a level may be missing or wrong here."]}, "run_times": {"this_property": ["Our DFT code, r²SCAN single point (16 atoms, 3×3×3 k-mesh): 9 s on 4 vCPUs (Intel Xeon 6975P-C).", "Our DFT code, HSE06 single point with band energies (16 atoms, 3×3×3 k-mesh, bands at 1 k-point): 46 s on 16 vCPUs (AMD EPYC).", "Our DFT code, r²SCAN single point with band energies (16 atoms, 4×4×4 k-mesh, bands at 4 k-points): 11 s on 4 vCPUs (AMD EPYC).", "Our DFT code, r²SCAN DFPT Γ-point phonons, permittivity and Born charges with their ground state (16 atoms, 4×4×4 k-mesh, 4×4×4 k-mesh for the density and further k-points of its own for the field's response): 81 s on 16 vCPUs (AMD EPYC).", "pydefect, finite-size charge corrections, 17 runs: 2 to 4 s each on 4 vCPUs, summing to 45 s.", "Its runs, timed or not, include those on the perfect crystal, and the semilocal search for the defect's structures."]}}